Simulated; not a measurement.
{"formula": "CaCoF4", "space_group": "Cmmm", "property": "relaxed structure and formation energy", "method": {"name": "r²SCAN+U (U = 2.3 eV on Co)", "program": "dft", "known_error": "On oxides and halides with a U in our tests, it missed measured formation enthalpies by 0.03 eV per atom and volumes by 1% on average. Its competing phases and elements may have used any of our builds. Put on one zero, their energies agreed within 0.13 meV per atom in nine of ten, but about one magnetic run in fifty ended in another state."}, "notes": ["The hull is built from a list of measured and predicted phases of these elements, in the same method. Most of those were relaxed by a learned potential and then loosely by DFT, which in a few left the potential's cell as it was.", "The energies of the metals with a U, and of O₂, F₂ and Cl₂, each have a shift that is fitted to measured formation enthalpies.", "In our tests on fluorides of Cr and Co, the method favoured the metal's higher valence by about 0.2 eV per metal atom, which bears on the energy above the hull.", "A label such as F1 counts that element's sites, in the structure's order.", "The formation energy is relative to fcc Ca, Co's fitted energy and F₂'s fitted energy.", "Its gap is called direct or indirect in the zone of the magnetic cell, which is twice as large as the crystal's primitive cell and folds its bands.", "In our tests on five chlorides and bromides, the gap in r²SCAN with a U was up to 1.5 eV too narrow. We have tested no fluoride, whose gap may be several eV too narrow.", "r²SCAN+U can choose the wrong magnetic order, or give one to a crystal that really has none."], "caution": "Some of these results are doubtful; see the notes after them.", "values": {"formation_energy_eV_per_atom": -3.25, "energy_above_hull_meV_per_atom": 61, "band_gap_eV": 4.04, "gap_is_direct": false, "least_direct_gap_eV": 4.07, "density_g_per_cm3": 3.54, "volume_Å3_per_atom": 13.67, "magnetic_order": "antiferromagnetic", "kind_of_order_is_decided_in_this_method": true, "net_moment_μB_per_formula_unit": 0.0, "dimensions_of_bonding": 3, "is_polar": false, "nearest_neighbours_Å": {"Co–F": 2.0, "Ca–F": 2.23}, "neighbours": {"Ca": "6 F (4 at 2.23 and 2 at 2.25 Å) [CaF₆ octahedron, angles 82 to 98°]", "Co": "6 F (2 at 2.00 and 4 at 2.11 Å) [CoF₆ octahedron, angles 74 to 106°]", "F1": "1 Co at 2.00 Å and 2 Ca at 2.23 Å", "F2": "2 Co at 2.11 Å and 1 Ca at 2.25 Å"}, "shortest_distances_of_other_pairs_Å": {"Ca–Ca": 3.38, "Co–Co": 3.38, "Ca–Co": 3.85}, "lowest_mixture_of_other_formulas": [{"formula": "CaF2", "space_group": "Fm-3m", "share_of_atoms": 0.5, "formation_energy_eV_per_atom": -4.259, "structure_is_from": "the Materials Project"}, {"formula": "CoF2", "space_group": "P4_2/mnm", "share_of_atoms": 0.5, "formation_energy_eV_per_atom": -2.363, "structure_is_from": "the Materials Project"}], "energy_above_that_mixture_meV_per_atom": 61}, "structure": {"cell": {"a": 6.916, "b": 7.024, "c": 3.376}, "sites": [["Ca", "2a", 0, 0, 0], ["Co", "2c", 0.5, 0, 0.5], ["F", "4h", 0.211, 0, 0.5], ["F", "4i", 0, 0.3202, 0]], "relaxed_in": "r²SCAN+U (U = 2.3 eV on Co)", "before_relaxation": {"source": "a calculated one from the Open Quantum Materials Database", "space_group": "C2/m", "cell": {"a": 6.838, "b": 6.693, "c": 3.378, "beta": 93.3}, "sites": [["Ca", "2a", 0, 0, 0], ["Co", "2d", 0, 0.5, 0.5], ["F", "4h", 0, 0.2094, 0.5], ["F", "4i", 0.3198, 0, 0.9888]]}}, "notes_on_the_results": {"notes": ["DFT reaches this structure both by itself and after a learned potential has taken the relaxation's first steps. No distortion of lower symmetry was looked for, except any that an order of spins or orbitals brings, so the crystal may be unstable against one.", "The crystal's relaxation began in space group C2/m with 6 atoms in the primitive cell, and ended within 0.03 Å of the higher symmetry of space group Cmmm.", "Through its 6 F, Ca shares edges with 2 Ca, and corners with 8 Co. Through its 6 F, Co shares edges with 2 Co, and corners with 8 Ca.", "Another structure of this formula, one from Alexandria in space group I4_1/a, lies 37 meV per atom below the crystal. That structure has a formation energy of −3.286 eV per atom and 12.6 Å³ per atom, and is listed with 12 atoms in its primitive cell. On its own mesh of k-points, that structure's gap is 4.7 eV in r²SCAN+U (a full calculation may find another magnetic order, and a gap that differs by about 1 eV).", "Occupations of the d shells' natural orbitals, out of 1 for each spin, with U = 2.3 eV on Co: Co, majority 1.00 × 4, 0.99 and minority 1.00, 0.99, 0.09, 0.07, 0.03.", "The electrons with a U may settle in several states, and this is the lowest that a search found in this cell."]}, "run_times": {"relaxation_and_ground_state": ["The learned potential PET-OMat, first guess at the structure, which DFT may not use (6 atoms): 11 s on 4 vCPUs (AMD EPYC).", "r²SCAN+U single point, 16 runs: from 4 s (6 atoms, 128 k-points, light settings) to 21 s (24 atoms, 32 k-points, spin-polarised, light settings) on 4 vCPUs (Intel Xeon), summing to 3.8 min.", "r²SCAN+U single point (12 atoms, 256 k-points, spin-polarised): 20 s on 16 vCPUs (Intel Xeon).", "r²SCAN+U search for the lowest filling of the orbitals, 3 runs (spin-polarised, light settings): from 15 s (12 atoms, 18 k-points) to 63 s (6 atoms, 36 k-points) on 4 vCPUs (Intel Xeon), summing to 2.1 min.", "r²SCAN+U relaxation, 2 runs (6 atoms, spin-polarised): 12 s (72 k-points, 5 steps) and 22 s (128 k-points, 7 steps) on 4 vCPUs (Intel Xeon).", "r²SCAN+U relaxation, 3 runs (spin-polarised): from 6 s (6 atoms, 448 k-points, 2 steps) to 21 s (6 atoms, 512 k-points, 2 steps) on 16 vCPUs, summing to 38 s.", "r²SCAN+U single point with band energies, 2 runs (12 atoms, 256 k-points, spin-polarised): 39 s (bands at 67 k-points) and 43 s (bands at 186 k-points) on 16 vCPUs (Intel Xeon).", "Together these used 64 vCPU-minutes."]}}